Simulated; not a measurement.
{"formula": "HfO2", "space_group": "Pca2_1", "property": "point defect", "of": {"defect": "Ba on Hf's site"}, "method": {"name": "HSE06 supercell at one k-point, with the atoms relaxed from where r²SCAN left them after a search in PBEsol, and corrected for its size", "program": "VASP 6.6.1, with our DFT code for the band gap and the permittivities, and pydefect 0.10.1 for the correction", "known_error": "This sort of defect wasn't checked systematically, but donors' levels deeper than 0.1 eV were 0.3 eV from measured ones on average, and anion vacancies' 0.5 eV; those tests had no relaxation in the hybrid. This method failed a later check on impurities of many sorts, though it would have passed without the cases in Ge. It missed 11 of 52 measured levels, and we allowed at most a fifth. With each missed one put at a band edge, it was off by 17% of the gap on average, and a guess of mid-gap by 24%. That leaves out 54 more, which it hadn't settled or hadn't been run for. Of the 33 in hosts other than Ge it missed 2, and was off by 9%, against that guess's 24%."}, "notes": ["Charges from +4 to −2 were calculated, in a supercell of 96 atoms whose images lie 10.5 Å apart. There, at one mean-value k-point, away from Γ, VASP relaxed 82 defect structures with PBEsol, and then, with r²SCAN, the best at each charge that the defect held. A relaxation stops, often at its first step in the second functional, once it is predicted to gain under 4 meV more in the first or 8 meV in the second, and that gain is counted. One that runs out of steps may have up to 50 meV left. The size correction (after Kumagai and Oba) uses a static permittivity of 19 to 24 by axis.", "This Ba has no valence electron left to give once the defect's charge is −2, so at +4 the further holes are on the host's atoms. Only the nearest neighbours are listed, so longer bonds may be left out.", "The remaining notes are on the crystal's structure and ground state.", "The gap in r²SCAN is typically 20 to 30% too narrow, by our tests."], "caution": "Some of these results are doubtful; see the notes after them.", "values": {"stable_charges": null, "transition_levels": null}, "structure": {"cell": {"a": 5.247, "b": 5.031, "c": 5.06}, "sites": [["Hf", "4a", 0.0325, 0.233, 0], ["O", "4a", 0.133, 0.43, 0.3602], ["O", "4a", 0.2321, 0.9611, 0.7499]], "relaxed_in": "r²SCAN", "starting_structure": "a calculated one from the Materials Project"}, "ground_state": {"method": "r²SCAN", "program": "our DFT code", "energy_above_hull_meV_per_atom": 20, "magnetic_order": "none"}, "notes_on_the_results": {"notes": ["The defect's levels aren't settled, since at a charge of +1 a run didn't finish or didn't settle. The study goes on without counting those runs of the defect, so none of the numbers below is settled.", "VASP then relaxed the perfect cell and eight of the defect's structures in HSE06, on the same lattice. The perfect cell's atoms moved by up to 0.01 Å, which gained 0.02 eV, and the defect's structures were given the same moves beforehand. The valence-band top is the perfect cell's highest level, moved by r²SCAN's step from its k-point to the true top, and the gap of 6.1 eV is HSE06's by our DFT code. These values leave out spin–orbit coupling, which narrows the ground state's gap by 0.05 eV.", "As the Fermi level rises through the gap, the defect's charge goes from +4 to −1, then −2. (+4/−1) isn't settled: at a charge of 0, a further hole may well be held like the one before it, but this method can't show by how much. Whatever that state's energy, the charges +1 and −1 cross 1.02 eV above the valence-band top and 5.06 eV below the conduction-band bottom, so the acceptor level is at least that deep. The charge of +4 may not be stable at all, since the state at a charge of 0 may lie lower. (−1/−2) lies 1.51 eV above the valence-band top and 4.57 eV below the conduction-band bottom.", "Counting from the valence-band top, the study from r²SCAN's energies, in the same gap, has (+4/−1) unsettled at 0.88 eV; (−1/−2) at 1.73 eV. That study's energy at a charge of −1 isn't plain r²SCAN's, whose self-interaction tends to spread a carrier. The trapped hole's energy is taken from its orbital, as calculated in the same structure without that carrier.", "At a charge of −2, it has 7 O at 2.33 to 2.57 Å, where Hf had 7 O at 2.03 to 2.25 Å. At a charge of −1, with one unpaired electron and 83% of the atoms' spin on two O, it has 7 O at 2.37 to 2.59 Å, where Hf had 7 O at 2.03 to 2.25 Å, and lies 0.3 Å off the site. At a charge of +4, it has 8 O at 2.48 to 2.81 Å, where Hf had 7 O at 2.03 to 2.25 Å, and lies 0.5 Å off the site, and one O atom has moved 1.8 Å off its site, and two O have formed a bond of 1.45 Å.", "The defect's own relaxation in HSE06 gained 0.09 eV at +4, 0.09 eV at +3, 0.07 eV at +2, 0.08 eV at +1, 0.03 eV at −1 and 0.02 eV at −2. With self-interaction taken out, the study in r²SCAN traps a hole 1.73 eV from the valence-band top, at a charge of −1. Methods can differ by half an eV or more on such a carrier, even on one structure.", "At a charge of −1 the defect can capture an electron from the conduction-band bottom, which frees 4.57 eV. Its luminescence isn't settled, since its levels aren't, so these numbers are only for information. The atoms then move, by 3.5 amu^½ Å in mass-weighted distance, and give 1.55 eV to phonons, so the emission peaks at 3.02 eV. Of that relaxation, 0.27 eV is the correction for the cell's size, mostly for the ions' polarisation beyond it. The motion and its forces are only those within the cell. By the forces that set off that motion, the phonons' mean energy is 72 meV, and so the Huang–Rhys factor is 22. That makes the band 0.79 eV wide at half its height in the cold, and 0.84 eV at 300 K. The two states' parabolas cross 1.5 eV up, which is the classical barrier to capture without light. Any error in HSE06's gap passes into these energies.", "At a charge of +1 and 0 at least one starting structure didn't settle, or rearranged the whole cell, and is left out.", "These further numbers aren't settled. A state at a charge of 0 isn't counted, since a carrier is held only weakly or loosely, and a distortion that wasn't calculated might trap it. If it is counted, then by HSE06's own states, at +4, +3, +2, +1, 0, −1 and −2, the metastable (0/−1) lies 0.98 eV above the valence-band top, (+4/−1) lies 1.07 eV above the valence-band top and the uncounted state at a charge of 0 misses being stable by 0.10 eV.", "No functional gave this defect settled charges or levels, so there are none to compare.", "Across a series of dopants on Hf's site in this crystal, r²SCAN, HSE06 and DD-RSH-CAM mostly agree on the trend of the levels that all three give as values. Among 10 dopants, 29 pairs of those levels have the same charges and lie at least 5% of the gap apart in some functional, and all three put 26 of these pairs in the same order. That leaves out any level that one of them doesn't settle, on which they may agree less. On whether a dopant can turn positive, negative, both or neither anywhere in the gap, they agree for 10 of the 10 whose stable charges all three give.", "The remaining notes are on the crystal's structure and ground state.", "The crystal lies 20 meV per atom above another structure of this formula, a measured one (COD 1528988) in space group P2_1/c."]}, "run_times": {"this_property": ["Our DFT code, r²SCAN single point (12 atoms, 96 k-points): 13 s on 4 vCPUs (AMD EPYC).", "Our DFT code, HSE06 single point with band energies (12 atoms, 36 k-points, bands at 10 k-points): 60 s on 16 vCPUs (AMD EPYC).", "Our DFT code, r²SCAN single point with band energies (12 atoms, 128 k-points, bands at 4 k-points): 17 s on 4 vCPUs (AMD EPYC).", "Our DFT code, r²SCAN DFPT Γ-point phonons, permittivity and Born charges with their ground state (12 atoms, 96 k-points, further k-points of its own for the field's response): 32 s on 16 vCPUs (AMD EPYC).", "pydefect, finite-size charge corrections, 81 runs: 2 to 3 s each on 4 vCPUs, summing to 3.4 min.", "Its runs, timed or not, include those on the perfect crystal, and the semilocal search for the defect's structures."]}}